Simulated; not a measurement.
{"formula": "Sr2IrTaO6", "space_group": "C2/m", "property": "electric field gradients and quadrupole couplings", "method": {"name": "r²SCAN", "program": "dft", "known_error": "These runs use's own PAW data, which differ from the ground state's."}, "notes": ["The gradients are for atoms at rest. Vzz is the tensor's principal value of largest size. A coupling is the size of eQVzz/h, for the isotope's tabulated quadrupole moment Q (Stone, IAEA, INDC(NDS)-0833, 2021). A site's number counts its element's sites in the structure's order.", "Spin–orbit coupling is left out, which can move the gradients at and beside Ir and Ta. In our tests it moved some heavy elements' by next to nothing, and Bi's in Bi₂Se₃ by over half.", "The remaining notes are on the crystal's structure and ground state.", "In our tests on compounds of Rh, Ir, Pd, Pt or Au with oxygen or a halogen, the gap in r²SCAN was typically 30 to 50% narrower than HSE06's, which may itself be too wide.", "With spin–orbit coupling a gap in r²SCAN is usually too narrow, so it needn't be nearer the real one than the gap without."], "values": {"sites": {"Sr": {"Vzz_1e21_V_per_m2": -2.59, "asymmetry": 0.58, "isotope": "87Sr", "quadrupole_coupling_size_MHz": 19.1, "highest_NQR_line_MHz": 3.1}, "Ir": {"Vzz_1e21_V_per_m2": -0.67, "asymmetry": 0.1, "Vzz_axis": "towards a neighbouring O", "isotope": "191Ir", "quadrupole_coupling_size_MHz": 13.2, "highest_NQR_line_MHz": 6.63}, "Ta": {"Vzz_1e21_V_per_m2": 1.75, "asymmetry": 0.22, "isotope": "181Ta", "quadrupole_coupling_size_MHz": 134, "highest_NQR_line_MHz": 28.6}, "O1": {"Vzz_1e21_V_per_m2": 7.62, "asymmetry": 0.17, "isotope": "17O", "quadrupole_coupling_size_MHz": 4.72, "highest_NQR_line_MHz": 1.41}, "O2": {"Vzz_1e21_V_per_m2": 7.56, "asymmetry": 0.02, "isotope": "17O", "quadrupole_coupling_size_MHz": 4.68, "highest_NQR_line_MHz": 1.4}}}, "structure": {"cell": {"a": 9.76, "b": 5.602, "c": 5.682, "beta": 125.62}, "sites": [["Sr", "4i", 0.2514, 0, 0.7546], ["Ir", "2a", 0, 0, 0], ["Ta", "2d", 0, 0.5, 0.5], ["O", "4i", 0.2545, 0, 0.3111], ["O", "8j", 0.0298, 0.2529, 0.7742]], "relaxed_in": "r²SCAN", "starting_structure": "a calculated one, made by putting other elements into a structure from the Materials Project or the Crystallography Open Database and relaxing it with the learned potential PET-OMat"}, "ground_state": {"method": "r²SCAN", "program": "dft", "energy_above_hull_meV_per_atom": 11, "magnetic_order": "none"}, "notes_on_the_results": {"notes": ["By Löwdin's projections in the DFT code, Ir's d orbitals hold 7.28 electrons, and dxy + dx²−y² − (dxz + dyz)/2 − dz² is −0.01, with z along the axis of Vzz. These counts move charge from anions to cations, so they compare only between sites with like neighbours, and to about 0.03 electron. A positive imbalance makes Vzz more positive, but uneven p orbitals, which aren't counted, often outweigh it.", "The gradient at Ir is less sure than the known error says."]}, "run_times": {"this_property": ["r²SCAN single point with electric field gradients (10 atoms, 300 k-points): 17 s on 4 vCPUs (Intel Xeon).", "r²SCAN single point (10 atoms, 300 k-points): 22 s on 4 vCPUs (AMD EPYC).", "Together these used 2.6 vCPU-minutes."]}}